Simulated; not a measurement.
{"fragment": "O", "formula": "O", "covered_by": "CH2CHCH2*, 2 in the cell, or 1.9 a nm²", "face": "Ir(111)", "about": "Part of a network of reactions for the thermal atomic layer deposition of Ir on itself. The slab was cut from the crystal at rev-vdW-DF2's lattice (a = 3.859 Å), and is 11.1 Å thick, with its lowest 67% of atoms held. In rev-vdW-DF2's tests of this slab with Cl, CO and an adatom, a finer k-mesh than the energies' moved an energy of adsorption by up to 0.02 eV (1.0%), a wider cell (where the site was the same) by 0.05 eV (2.3%), and more held layers by 0.06 eV (2.9%), where the percentages are of those energies' mean size.", "method": "Plane-wave PAW DFT in our DFT code. rev-vdW-DF2 made the structures and vibrations, from starts that learned potentials proposed, and r²SCAN+rVV10, optB88-vdW and RPBE are single points on those structures. optB88-vdW is close kin to rev-vdW-DF2, so their agreement shows little. RPBE has no dispersion, so it binds large fragments too weakly, to the slab and to each other. A star marks what is adsorbed. Energies are electronic, with no zero-point energy unless they say so. PET-MAD ran with D3 dispersion. The slab is Ir96, with its lowest 64 atoms held, in a cell of 1.03 nm² by 27.5 Å, with a dipole correction. Its k-mesh is 2×2 shifted for structures and 3×3 shifted for energies, which are extrapolated from a Gaussian smearing of 0.2 eV. Each energy had a search for lower electronic states. rev-vdW-DF2's also tested for a magnet, and the other methods have spin only where it found one. In a bond or a structure the slab's atoms are marked (s) and the layer's (l), and z is from the slab's highest atom under the layer alone. Atoms count as bonded within 1.22 times the sum of their covalent radii plus 0.1 Å, and hollows of different stacking aren't told apart. Wavenumbers are with the slab held still, so by the reduced mass the stretch of a bond to one of its atoms is too low, by up to about half where that atom is much the lighter. The layer is held still too, so the stretch of a heavy atom's bond to one of its light atoms can be several times too low. The layer's copies are spectators, and whatever the equation names is added to them. Every structure has that same count, which stay whole on the slab but are arranged anew, and its energy is taken against the layer alone, as its own search arranged it, which needn't be the lowest way. What is added can squeeze the spectators into the rest of a small cell, which can cost more than on a wide face at this coverage. Only a metal atom that is added, bare or in a complex, may bond to spectators, and not if one of its ligands is their like. Any other bond to one counts as another species, and so as another step. Whether such a layer would form, or last at a process's temperature, isn't tested here.", "the_layer_alone_in_rev-vdW-DF2": {"copies_by_their_bonds": {"C to 1 Ir (×3)": 2}}, "known_errors": ["Against 9 binding energies of H, O and small molecules on Ru, Rh and Ir, derived from measurements, the mean absolute error was 0.33 eV (29% of the mean size) in rev-vdW-DF2, 0.49 (43%) in r²SCAN+rVV10, 0.33 (29%) in optB88-vdW and 0.29 (25%) in RPBE. In rev-vdW-DF2, all of them were too strong. RPBE's error is mostly that of NH₃ and two alkanes, which it binds too weakly or not at all. In rev-vdW-DF2, 7 differences between them of over 0.2 eV (0.61 on average) were 25% off, and 100% had the right sign. So rev-vdW-DF2 missed our pass mark (0.2 eV and 25%, with differences under 50% off and 85% right in sign). Trends between faces are barely tested. No measured case had a halogen, a precursor or a large ligand, or was on Mo or a compound.", "That check is of clean faces. Among spectators only two values were checked, water's binding among O on Ru and CO's barrier to burning among O on Rh (with 0.44 of a layer, against the measured 0.5), and the mean absolute error was 0.18 eV (20% of the mean size) in rev-vdW-DF2, 0.33 (37%) in r²SCAN+rVV10, 0.18 (21%) in optB88-vdW and 0.27 (30%) in RPBE. These are too few for a pass.", "A lower arrangement may exist. A fragment that is no step's reactant has seldom had such a start.", "Of 161 random states and tops on covered faces, a search twice as long from another seed found one lower by over 0.1 eV for 29 (18%), by 1.12 eV at most, and only a higher one for 25. It found one for 1 of the 2 that had none.", "In 14 random cases with no spin in the narrower cells, VASP's r²SCAN+rVV10 gave the saddles' heights over their two ends within 0.008 eV of this program's on average (1.0% of their mean size), and 0.04 eV at worst."], "search": "The learned potential PET-MAD relaxed 72 starts, and then 32 changes to the lowest. Some were set aside, as a spectator broke up (11 starts). Another learned potential relaxed the lowest again. DFT relaxed 5 of the proposed structures.", "reaction": "H2O(g) → O* + H2(g)", "its_energy_eV": {"covered": {"rev-vdW-DF2": 0.46, "r²SCAN+rVV10": 0.45, "optB88-vdW": 0.39, "RPBE": 0.9, "range": "0.51 eV, 93% of their mean size (0.07 eV without RPBE)", "signs": "agree"}, "clean": {"rev-vdW-DF2": 0.44, "r²SCAN+rVV10": 0.42, "optB88-vdW": 0.4, "RPBE": 0.85}}, "rise_from_the_clean_face_eV": {"rev-vdW-DF2": 0.02, "r²SCAN+rVV10": 0.03, "optB88-vdW": 0.0, "RPBE": 0.05, "range": "0.05 eV, of values near zero (0.03 eV without RPBE)", "signs": "too near zero to tell"}, "in_rev-vdW-DF2": {"bonded": "O to 3 Ir", "bonded_on_the_clean_face": "O to 3 Ir", "bonds_to_the_slab_Å": {"O1–Ir(s)": [2.05, 2.08, 2.08]}, "bader_charge_e": -0.8, "work_function_eV": {"the_layer_alone": 4.49, "with_it": 4.59}, "wavenumbers_cm-1": "322 337 488", "to_the_nearest_spectators_Å": ["O1–C(l) 3.29", "O1–C(l) 3.32"], "structure_Å": "O1 0.00 0.00 1.16; Ir(s) 1.38 0.79 -0.14; Ir(s) 0.03 -1.58 -0.19; Ir(s) -1.40 0.75 -0.19; C(l) -0.43 3.15 2.00; C(l) -2.56 -1.94 2.00"}, "run_times": ["a search for a fragment's layers with the learned potential PET-MAD (152 atoms): 3,305 s on 16 vCPUs (AMD EPYC).", "anneals by molecular dynamics, and relaxations with a learned potential, and not DFT (112 atoms): 85 s on one shared H100.", "relaxations with a learned potential, and not DFT, 2 runs (112 to 113 atoms): 1 s each on one shared H100.", "rev-vdW-DF2 relaxation of a slab in our DFT code, 9 runs (112 to 113 atoms): 120 to 418 s each on 16 vCPUs (AMD EPYC, Intel Xeon).", "rev-vdW-DF2 single point on a slab in our DFT code, with a search for lower electronic states, 4 runs (112 to 113 atoms): 60 to 1,456 s each on 16 vCPUs (AMD EPYC, Intel Xeon).", "a search for a fragment's poses with the learned potential PET-MAD (97 atoms): 48 s on 16 vCPUs (AMD EPYC).", "a search for a fragment's poses among spectators with the learned potential PET-MAD (113 atoms): 451 s on 16 vCPUs (Intel Xeon).", "r²SCAN+rVV10 single point on a slab in our DFT code, with a search for lower electronic states, 2 runs (112 to 113 atoms): 475 to 484 s each on 16 vCPUs (Intel Xeon).", "optB88-vdW single point on a slab in our DFT code, with a search for lower electronic states, 2 runs (112 to 113 atoms): 84 to 196 s each on 16 vCPUs (AMD EPYC, Intel Xeon).", "RPBE single point on a slab in our DFT code, with a search for lower electronic states, 2 runs (112 to 113 atoms): 62 to 98 s each on 16 vCPUs (AMD EPYC).", "rev-vdW-DF2 force constants of an adsorbate by finite differences in our DFT code (113 atoms): 159 s on 16 vCPUs (AMD EPYC)."]}